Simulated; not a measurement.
{"formula": "Na3LaNp2Te6", "space_group": "C2/m", "property": "magnetic ground state among collinear orders", "method": {"name": "r²SCAN+rVV10", "program": "dft", "known_error": "On compounds of Ce, Yb and the actinides in our tests, it told rightly whether a magnet has a net moment or is an antiferromagnet in 29 of 41, and gave moments to 30 of 43 that have no magnetic order."}, "notes": ["The moments are spins alone, and a site's is that within a sphere whose radius is about 0.4 of its atom's shortest bond.", "A label such as Te1 counts that element's sites, in the structure's order.", "A partly filled 5f shell has several states in r²SCAN, and a calculation can end in one that is up to 0.1 eV per atom above the lowest, with another gap and another ranking of the magnetic orders.", "The moments on neptunium are the spins alone, without the orbital moment, which opposes the spin and is usually as large or larger. The real moments on neptunium, and their order, may be quite different, or they may vanish.", "Spin–orbit coupling, which is left out, splits the 5f bands of neptunium, and may change the band gap markedly.", "With moments on an open 5f shell, the gap in r²SCAN+rVV10 was typically one to two thirds of HSE06's in our tests, both without spin–orbit coupling, which may narrow them."], "caution": "Some of these results are doubtful; see the notes after them.", "values": {"magnetic_order": "ferromagnetic", "kind_of_order_is_decided_in_this_method": false, "net_moment_μB_per_formula_unit": 8.0, "magnetisation_T": 0.23, "site_moments_μB": {"Np": 3.85, "Te1": -0.03, "Te2": -0.03}, "list_of_orders": [{"order": "spins opposed in 1/3 of the Np–Np pairs at 4.55 Å and half at 7.85 Å", "energy_meV_per_magnetic_atom": -11.8}, {"order": "spins opposed in 1/3 of the Np–Np pairs at 4.55 Å and all at 7.85 Å", "energy_meV_per_magnetic_atom": -11.4}, {"order": "spins opposed in 1/3 of the Np–Np pairs at 4.55 Å and none at 7.85 Å", "energy_meV_per_magnetic_atom": -11.3}, {"order": "spins opposed in 2/3 of the Np–Np pairs at 4.55 Å and half at 7.85 Å", "energy_meV_per_magnetic_atom": -10.1}, {"order": "spins opposed in all of the Np–Np pairs at 4.55 Å and none at 7.85 Å", "energy_meV_per_magnetic_atom": -7.8}, {"order": "parallel spins", "energy_meV_per_magnetic_atom": 0}]}, "structure": {"cell": {"a": 7.873, "b": 13.666, "c": 7.857, "beta": 109.6}, "sites": [["Na", "2a", 0, 0, 0], ["Na", "4g", 0, 0.3347, 0], ["La", "2d", 0, 0.5, 0.5], ["Np", "4h", 0, 0.1668, 0.5], ["Te", "4i", 0.2421, 0, 0.7431], ["Te", "8j", 0.2498, 0.169, 0.257]], "relaxed_in": "r²SCAN+rVV10", "starting_structure": "a calculated one from the Alexandria database"}, "ground_state": {"method": "r²SCAN+rVV10", "program": "dft", "energy_above_hull_meV_per_atom": 0}, "notes_on_the_results": {"notes": ["By their coarse meshes of k-points, the list's energies can be several meV off.", "The magnetic order is undecided, since the lowest states are too close to rank with confidence. One of them has opposed spins and no net moment, and the values are for another.", "This is the lowest state found from ten collinear starts. The list's distances and energies, per Np, are from rougher runs with fewer k-points, on the structure relaxed from parallel spins. With the full k-points, and relaxed only where that promised a gain, the best other state (spins opposed in 1/3 of the pairs at 4.55 Å and all at 7.85 Å) lies 0.9 meV per Np higher. The gap depends on the order: in r²SCAN+rVV10 and on the same k-points, another state, with opposed spins and no net moment, has a gap that is 0.25 eV wider. The list leaves out further states, from −7.0 up.", "The rougher runs and the final ones disagree by far more than their k-points explain, so they probably reached different fillings of the orbitals. So the differences from parallel spins in the list aren't couplings of the spins, and the order is in doubt.", "Its bands and formation energy have no values with spin–orbit coupling, since the further runs for that didn't find the crystal's gap again, even without the coupling.", "The sizes of their spin moments in μB with the coupling, and in brackets without it, are: Np 3.71 (3.83), net 7.77 (8.00) per formula unit."]}}